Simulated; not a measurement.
{"series": "H at one C vacancy (at C131, a vacancy of C) in a stack of nitrided SiO₂ on the polar faces of 4H-SiC, by the number of passivating atoms", "what_changes": "the number of passivating atoms", "about": "These values are gathered from the members' own records, and the series may have further members that aren't given here. A pair of members is compared in the methods that have both. The methods disagree on it if two put it in opposite orders, each by more than any stated margin, and it's otherwise too close to tell if one is within that margin. Signs are counted likewise. A percentage is null where the mean size is within the margin. Agreement between methods doesn't show that they're right.", "quantities": [{"quantity": "the binding energy against the free atoms or radicals, in eV, with the Fermi level at mid-gap in 4H-SiC", "methods_and_checks": ["Plane-wave PAW DFT, with waves that fade out about a cutoff of 510 eV and end at 561, the one k-point (¼, ¼, ¼) and 0.01 eV of Gaussian smearing. The meta-GGA r²SCAN and the screened hybrid HSE06 each relaxed all the atoms, at a fixed lattice. The learned potential PET-MAD proposed the forms. Each defect is in its lowest held charge, and a group such as OH is whole unless a note says otherwise. A layer's band edges are calculated apart, in the same functional on a k-mesh, and lined up by the potential at its inner atoms. They are the bulk material's, and lack a thin layer's confinement, though a monolayer's are those of the lone sheet. A crystal's have r²SCAN's shift from spin–orbit coupling, which nothing else has, and a glass's lie in the tails of its bands. Against 10 measured activation energies of H₂'s reaction with dangling bonds and of the H's loss, with zero-point terms, HSE06 was 0.35 eV off on average (16% of their size). That missed our marks, but beat predicting no change between like cases. The others' mean misses were: HISS 0.36 eV (17%), r²SCAN 0.39 eV (18%). At the Si and Ge of a channel, its barriers counted from H₂ in the gas were on average 0.33 eV too low (21%), and its energies to free an H atom 0.48 eV too high (18%). Some of the measured barriers count from H₂ dissolved in the oxide, which could move that first error by 0.1 eV (6%) either way. Those are all in Si, SiGe, SiC or SiO₂, and no other material's, passivant's or step's energy was checked. r²SCAN's anharmonic X–H stretches were on average 2.6% from 12 measured ones, some of them on free surfaces. That failed our check, as it did no better between like cases than predicting no change. Against 10 measured levels of dangling bonds at Si and SiC under SiO₂, HSE06 was 0.58 eV off on average (28% of the gap). That failed our check, as it did no better between like cases than predicting no change. On Si its +1/0 levels were on average 0.31 eV too low (28%), and its 0/−1 levels 0.13 eV too high (12%). On SiC those of a C adatom over a second-layer C, which may not be the measured centre, were 2.01 eV too high (62%). On the hollow site, which was tried afterwards, its +1/0 level was 0.43 eV too low (13%), and its 0/−1 level 0.92 eV too high (28%). Against 46 measured levels of main-group defects in bulk crystals, placed in the middle of such stacks' channels, HSE06 gave a value for 43, and was 0.13 eV off on average (7% of the gap). That missed our marks, but beat predicting no change between like cases. Against 24 measured levels of transition metals placed likewise, HSE06 was 0.18 eV off on average (13% of the gap). That passed our check. Against 9 measured levels in insulators, which are less surely assigned, HSE06 gave a value for 7, and was 0.54 eV off on average (8% of the insulator's calculated gap), mostly too low. That missed our marks, but beat predicting no change between like cases. Against 36 measured valence offsets at insulators, HSE06 was 0.73 eV off on average (36% of their size), mostly too low. That missed our marks, but beat predicting no change between like cases. HSE06's isotropic hyperfine couplings were a median of 22% from 9 measured ones. That missed our marks, but beat predicting no change between like cases."], "members": [{"member": "H", "note": "At mid-gap HSE06 has the charge +1 when bare, and +1 with the passivant. In HSE06's charge −1 the passivant has left the defect's own atoms, and bonds to C122. In HSE06's charge −2 the passivant has left the defect's own atoms, and bonds to C122. Bare: In charge −1 the atoms ended in different forms in HSE06 and r²SCAN, so part of their difference is one of structure. With the passivant: In HSE06's charge −1 and −2 a neighbouring Si has moved into the vacant site and left its own, which makes another defect. So a level between such a charge and another joins two different defects.", "HSE06": 2.56, "HISS": 2.6, "r²SCAN": 2.61}, {"member": "2 H", "note": "At mid-gap HSE06 has the charge +1 when bare, and +1 with the passivant. Bare: In charge −1 the atoms ended in different forms in HSE06 and r²SCAN, so part of their difference is one of structure. With the passivant: In charge −1 the atoms ended in different forms in HSE06 and r²SCAN, so part of their difference is one of structure.", "HSE06": 4.76, "HISS": 4.92, "r²SCAN": 4.96}, {"member": "3 H", "note": "At mid-gap HSE06 has the charge +1 when bare, and +1 with the passivant. Bare: In charge −1 the atoms ended in different forms in HSE06 and r²SCAN, so part of their difference is one of structure.", "HSE06": 7.4, "HISS": 7.67, "r²SCAN": 7.6}, {"member": "4 H", "note": "At mid-gap HSE06 has the charge +1 when bare, and 0 with the passivant. Bare: In charge −1 the atoms ended in different forms in HSE06 and r²SCAN, so part of their difference is one of structure.", "HSE06": 9.45, "HISS": 9.65, "r²SCAN": 9.84}], "agreement": {"margin": 0.05, "all methods": {"on_each_member's_sign": {"agree": 4, "disagree": 0}, "on_each_pair's_order": {"agree": 6, "disagree": 0}}, "HISS against HSE06": {"on_each_member's_sign": {"agree": 4, "disagree": 0}, "on_each_pair's_order": {"agree": 6, "disagree": 0}, "mean_difference": 0.168, "mean_absolute_difference_as_percent_of_the_mean_size": 2.8, "mean_absolute_difference_in_changes_between_members_as_percent_of_their_mean_size": 3.1}, "r²SCAN against HSE06": {"on_each_member's_sign": {"agree": 4, "disagree": 0}, "on_each_pair's_order": {"agree": 6, "disagree": 0}, "mean_difference": 0.21, "mean_absolute_difference_as_percent_of_the_mean_size": 3.5, "mean_absolute_difference_in_changes_between_members_as_percent_of_their_mean_size": 4.4}}}, {"quantity": "the energy that passivation takes up, in eV, with atoms exchanged with their elements and the Fermi level at mid-gap in 4H-SiC", "methods_and_checks": ["Plane-wave PAW DFT, with waves that fade out about a cutoff of 510 eV and end at 561, the one k-point (¼, ¼, ¼) and 0.01 eV of Gaussian smearing. The meta-GGA r²SCAN and the screened hybrid HSE06 each relaxed all the atoms, at a fixed lattice. The learned potential PET-MAD proposed the forms. Each defect is in its lowest held charge, and a group such as OH is whole unless a note says otherwise. A layer's band edges are calculated apart, in the same functional on a k-mesh, and lined up by the potential at its inner atoms. They are the bulk material's, and lack a thin layer's confinement, though a monolayer's are those of the lone sheet. A crystal's have r²SCAN's shift from spin–orbit coupling, which nothing else has, and a glass's lie in the tails of its bands. Against 10 measured activation energies of H₂'s reaction with dangling bonds and of the H's loss, with zero-point terms, HSE06 was 0.35 eV off on average (16% of their size). That missed our marks, but beat predicting no change between like cases. The others' mean misses were: HISS 0.36 eV (17%), r²SCAN 0.39 eV (18%). At the Si and Ge of a channel, its barriers counted from H₂ in the gas were on average 0.33 eV too low (21%), and its energies to free an H atom 0.48 eV too high (18%). Some of the measured barriers count from H₂ dissolved in the oxide, which could move that first error by 0.1 eV (6%) either way. Those are all in Si, SiGe, SiC or SiO₂, and no other material's, passivant's or step's energy was checked. r²SCAN's anharmonic X–H stretches were on average 2.6% from 12 measured ones, some of them on free surfaces. That failed our check, as it did no better between like cases than predicting no change. Against 10 measured levels of dangling bonds at Si and SiC under SiO₂, HSE06 was 0.58 eV off on average (28% of the gap). That failed our check, as it did no better between like cases than predicting no change. On Si its +1/0 levels were on average 0.31 eV too low (28%), and its 0/−1 levels 0.13 eV too high (12%). On SiC those of a C adatom over a second-layer C, which may not be the measured centre, were 2.01 eV too high (62%). On the hollow site, which was tried afterwards, its +1/0 level was 0.43 eV too low (13%), and its 0/−1 level 0.92 eV too high (28%). Against 46 measured levels of main-group defects in bulk crystals, placed in the middle of such stacks' channels, HSE06 gave a value for 43, and was 0.13 eV off on average (7% of the gap). That missed our marks, but beat predicting no change between like cases. Against 24 measured levels of transition metals placed likewise, HSE06 was 0.18 eV off on average (13% of the gap). That passed our check. Against 9 measured levels in insulators, which are less surely assigned, HSE06 gave a value for 7, and was 0.54 eV off on average (8% of the insulator's calculated gap), mostly too low. That missed our marks, but beat predicting no change between like cases. Against 36 measured valence offsets at insulators, HSE06 was 0.73 eV off on average (36% of their size), mostly too low. That missed our marks, but beat predicting no change between like cases. HSE06's isotropic hyperfine couplings were a median of 22% from 9 measured ones. That missed our marks, but beat predicting no change between like cases."], "members": [{"member": "H", "note": "At mid-gap HSE06 has the charge +1 when bare, and +1 with the passivant. In HSE06's charge −1 the passivant has left the defect's own atoms, and bonds to C122. In HSE06's charge −2 the passivant has left the defect's own atoms, and bonds to C122. Bare: In charge −1 the atoms ended in different forms in HSE06 and r²SCAN, so part of their difference is one of structure. With the passivant: In HSE06's charge −1 and −2 a neighbouring Si has moved into the vacant site and left its own, which makes another defect. So a level between such a charge and another joins two different defects.", "HSE06": -0.29, "HISS": -0.34, "r²SCAN": -0.27}, {"member": "2 H", "note": "At mid-gap HSE06 has the charge +1 when bare, and +1 with the passivant. Bare: In charge −1 the atoms ended in different forms in HSE06 and r²SCAN, so part of their difference is one of structure. With the passivant: In charge −1 the atoms ended in different forms in HSE06 and r²SCAN, so part of their difference is one of structure.", "HSE06": -0.23, "HISS": -0.39, "r²SCAN": -0.29}, {"member": "3 H", "note": "At mid-gap HSE06 has the charge +1 when bare, and +1 with the passivant. Bare: In charge −1 the atoms ended in different forms in HSE06 and r²SCAN, so part of their difference is one of structure.", "HSE06": -0.61, "HISS": -0.88, "r²SCAN": -0.6}, {"member": "4 H", "note": "At mid-gap HSE06 has the charge +1 when bare, and 0 with the passivant. Bare: In charge −1 the atoms ended in different forms in HSE06 and r²SCAN, so part of their difference is one of structure.", "HSE06": -0.39, "HISS": -0.6, "r²SCAN": -0.5}], "agreement": {"margin": 0.05, "all methods": {"on_each_member's_sign": {"agree": 4, "disagree": 0}, "on_each_pair's_order": {"agree": 5, "disagree": 0, "too_close_to_tell": 1}}, "HISS against HSE06": {"on_each_member's_sign": {"agree": 4, "disagree": 0}, "on_each_pair's_order": {"agree": 5, "disagree": 0, "too_close_to_tell": 1}, "mean_difference": -0.173, "mean_absolute_difference_as_percent_of_the_mean_size": 45.4, "mean_absolute_difference_in_changes_between_members_as_percent_of_their_mean_size": 57.3}, "r²SCAN against HSE06": {"on_each_member's_sign": {"agree": 4, "disagree": 0}, "on_each_pair's_order": {"agree": 5, "disagree": 0, "too_close_to_tell": 1}, "mean_difference": -0.035, "mean_absolute_difference_as_percent_of_the_mean_size": 13.2, "mean_absolute_difference_in_changes_between_members_as_percent_of_their_mean_size": 37.1}}}, {"quantity": "the level +3/+2 with the passivant, in eV over the valence edge of 4H-SiC", "methods_and_checks": ["Plane-wave PAW DFT, with waves that fade out about a cutoff of 510 eV and end at 561, the one k-point (¼, ¼, ¼) and 0.01 eV of Gaussian smearing. The meta-GGA r²SCAN and the screened hybrid HSE06 each relaxed all the atoms, at a fixed lattice. The learned potential PET-MAD proposed the forms. Each defect is in its lowest held charge, and a group such as OH is whole unless a note says otherwise. A layer's band edges are calculated apart, in the same functional on a k-mesh, and lined up by the potential at its inner atoms. They are the bulk material's, and lack a thin layer's confinement, though a monolayer's are those of the lone sheet. A crystal's have r²SCAN's shift from spin–orbit coupling, which nothing else has, and a glass's lie in the tails of its bands. Against 10 measured activation energies of H₂'s reaction with dangling bonds and of the H's loss, with zero-point terms, HSE06 was 0.35 eV off on average (16% of their size). That missed our marks, but beat predicting no change between like cases. The others' mean misses were: HISS 0.36 eV (17%), r²SCAN 0.39 eV (18%). At the Si and Ge of a channel, its barriers counted from H₂ in the gas were on average 0.33 eV too low (21%), and its energies to free an H atom 0.48 eV too high (18%). Some of the measured barriers count from H₂ dissolved in the oxide, which could move that first error by 0.1 eV (6%) either way. Those are all in Si, SiGe, SiC or SiO₂, and no other material's, passivant's or step's energy was checked. r²SCAN's anharmonic X–H stretches were on average 2.6% from 12 measured ones, some of them on free surfaces. That failed our check, as it did no better between like cases than predicting no change. Against 10 measured levels of dangling bonds at Si and SiC under SiO₂, HSE06 was 0.58 eV off on average (28% of the gap). That failed our check, as it did no better between like cases than predicting no change. On Si its +1/0 levels were on average 0.31 eV too low (28%), and its 0/−1 levels 0.13 eV too high (12%). On SiC those of a C adatom over a second-layer C, which may not be the measured centre, were 2.01 eV too high (62%). On the hollow site, which was tried afterwards, its +1/0 level was 0.43 eV too low (13%), and its 0/−1 level 0.92 eV too high (28%). Against 46 measured levels of main-group defects in bulk crystals, placed in the middle of such stacks' channels, HSE06 gave a value for 43, and was 0.13 eV off on average (7% of the gap). That missed our marks, but beat predicting no change between like cases. Against 24 measured levels of transition metals placed likewise, HSE06 was 0.18 eV off on average (13% of the gap). That passed our check. Against 9 measured levels in insulators, which are less surely assigned, HSE06 gave a value for 7, and was 0.54 eV off on average (8% of the insulator's calculated gap), mostly too low. That missed our marks, but beat predicting no change between like cases. Against 36 measured valence offsets at insulators, HSE06 was 0.73 eV off on average (36% of their size), mostly too low. That missed our marks, but beat predicting no change between like cases. HSE06's isotropic hyperfine couplings were a median of 22% from 9 measured ones. That missed our marks, but beat predicting no change between like cases."], "members": [{"member": "H", "note": "In HSE06 these two charges are never the lowest together. In HSE06's charge −1 the passivant has left the defect's own atoms, and bonds to C122. In HSE06's charge −2 the passivant has left the defect's own atoms, and bonds to C122. Bare: In charge −1 the atoms ended in different forms in HSE06 and r²SCAN, so part of their difference is one of structure. With the passivant: In HSE06's charge −1 and −2 a neighbouring Si has moved into the vacant site and left its own, which makes another defect. So a level between such a charge and another joins two different defects.", "HSE06": 0.75, "HISS": 1.06, "TASK": 0.45, "r²SCAN": 0.31}, {"member": "3 H", "note": "In HSE06 these two charges are never the lowest together. Bare: In charge −1 the atoms ended in different forms in HSE06 and r²SCAN, so part of their difference is one of structure.", "HSE06": 1.11, "HISS": 1.43, "TASK": 0.86, "r²SCAN": 0.69}], "agreement": {"margin": 0.05, "HISS against HSE06": {"on_each_member's_sign": {"agree": 2, "disagree": 0}, "on_each_pair's_order": {"agree": 1, "disagree": 0}, "mean_difference": 0.315, "mean_absolute_difference_as_percent_of_the_mean_size": 33.9, "mean_absolute_difference_in_changes_between_members_as_percent_of_their_mean_size": 2.8}, "TASK against HSE06": {"on_each_member's_sign": {"agree": 2, "disagree": 0}, "on_each_pair's_order": {"agree": 1, "disagree": 0}, "mean_difference": -0.275, "mean_absolute_difference_as_percent_of_the_mean_size": 29.6, "mean_absolute_difference_in_changes_between_members_as_percent_of_their_mean_size": 13.9}, "r²SCAN against HSE06": {"on_each_member's_sign": {"agree": 2, "disagree": 0}, "on_each_pair's_order": {"agree": 1, "disagree": 0}, "mean_difference": -0.43, "mean_absolute_difference_as_percent_of_the_mean_size": 46.2, "mean_absolute_difference_in_changes_between_members_as_percent_of_their_mean_size": 5.6}}}, {"quantity": "the level +3/+1 with the passivant, in eV over the valence edge of 4H-SiC", "methods_and_checks": ["Plane-wave PAW DFT, with waves that fade out about a cutoff of 510 eV and end at 561, the one k-point (¼, ¼, ¼) and 0.01 eV of Gaussian smearing. The meta-GGA r²SCAN and the screened hybrid HSE06 each relaxed all the atoms, at a fixed lattice. The learned potential PET-MAD proposed the forms. Each defect is in its lowest held charge, and a group such as OH is whole unless a note says otherwise. A layer's band edges are calculated apart, in the same functional on a k-mesh, and lined up by the potential at its inner atoms. They are the bulk material's, and lack a thin layer's confinement, though a monolayer's are those of the lone sheet. A crystal's have r²SCAN's shift from spin–orbit coupling, which nothing else has, and a glass's lie in the tails of its bands. Against 10 measured activation energies of H₂'s reaction with dangling bonds and of the H's loss, with zero-point terms, HSE06 was 0.35 eV off on average (16% of their size). That missed our marks, but beat predicting no change between like cases. The others' mean misses were: HISS 0.36 eV (17%), r²SCAN 0.39 eV (18%). At the Si and Ge of a channel, its barriers counted from H₂ in the gas were on average 0.33 eV too low (21%), and its energies to free an H atom 0.48 eV too high (18%). Some of the measured barriers count from H₂ dissolved in the oxide, which could move that first error by 0.1 eV (6%) either way. Those are all in Si, SiGe, SiC or SiO₂, and no other material's, passivant's or step's energy was checked. r²SCAN's anharmonic X–H stretches were on average 2.6% from 12 measured ones, some of them on free surfaces. That failed our check, as it did no better between like cases than predicting no change. Against 10 measured levels of dangling bonds at Si and SiC under SiO₂, HSE06 was 0.58 eV off on average (28% of the gap). That failed our check, as it did no better between like cases than predicting no change. On Si its +1/0 levels were on average 0.31 eV too low (28%), and its 0/−1 levels 0.13 eV too high (12%). On SiC those of a C adatom over a second-layer C, which may not be the measured centre, were 2.01 eV too high (62%). On the hollow site, which was tried afterwards, its +1/0 level was 0.43 eV too low (13%), and its 0/−1 level 0.92 eV too high (28%). Against 46 measured levels of main-group defects in bulk crystals, placed in the middle of such stacks' channels, HSE06 gave a value for 43, and was 0.13 eV off on average (7% of the gap). That missed our marks, but beat predicting no change between like cases. Against 24 measured levels of transition metals placed likewise, HSE06 was 0.18 eV off on average (13% of the gap). That passed our check. Against 9 measured levels in insulators, which are less surely assigned, HSE06 gave a value for 7, and was 0.54 eV off on average (8% of the insulator's calculated gap), mostly too low. That missed our marks, but beat predicting no change between like cases. Against 36 measured valence offsets at insulators, HSE06 was 0.73 eV off on average (36% of their size), mostly too low. That missed our marks, but beat predicting no change between like cases. HSE06's isotropic hyperfine couplings were a median of 22% from 9 measured ones. That missed our marks, but beat predicting no change between like cases."], "members": [{"member": "H", "note": "In HSE06's charge −1 the passivant has left the defect's own atoms, and bonds to C122. In HSE06's charge −2 the passivant has left the defect's own atoms, and bonds to C122. Bare: In charge −1 the atoms ended in different forms in HSE06 and r²SCAN, so part of their difference is one of structure. With the passivant: In HSE06's charge −1 and −2 a neighbouring Si has moved into the vacant site and left its own, which makes another defect. So a level between such a charge and another joins two different defects.", "HSE06": 0.7, "HISS": 1.04, "TASK": 0.36, "r²SCAN": 0.31}, {"member": "3 H", "note": "Bare: In charge −1 the atoms ended in different forms in HSE06 and r²SCAN, so part of their difference is one of structure.", "HSE06": 0.11, "HISS": 0.32, "TASK": -0.29, "r²SCAN": -0.29}], "agreement": {"margin": 0.05, "HISS against HSE06": {"on_each_member's_sign": {"agree": 2, "disagree": 0}, "on_each_pair's_order": {"agree": 1, "disagree": 0}, "mean_difference": 0.275, "mean_absolute_difference_as_percent_of_the_mean_size": 67.9, "mean_absolute_difference_in_changes_between_members_as_percent_of_their_mean_size": 22.0}, "TASK against HSE06": {"on_each_member's_sign": {"agree": 1, "disagree": 1}, "on_each_pair's_order": {"agree": 1, "disagree": 0}, "mean_difference": -0.37, "mean_absolute_difference_as_percent_of_the_mean_size": 91.4, "mean_absolute_difference_in_changes_between_members_as_percent_of_their_mean_size": 10.2}, "r²SCAN against HSE06": {"on_each_member's_sign": {"agree": 1, "disagree": 1}, "on_each_pair's_order": {"agree": 1, "disagree": 0}, "mean_difference": -0.395, "mean_absolute_difference_as_percent_of_the_mean_size": 97.5, "mean_absolute_difference_in_changes_between_members_as_percent_of_their_mean_size": 1.7}}}, {"quantity": "the level +2/+1 with the passivant, in eV over the valence edge of 4H-SiC", "methods_and_checks": ["Plane-wave PAW DFT, with waves that fade out about a cutoff of 510 eV and end at 561, the one k-point (¼, ¼, ¼) and 0.01 eV of Gaussian smearing. The meta-GGA r²SCAN and the screened hybrid HSE06 each relaxed all the atoms, at a fixed lattice. The learned potential PET-MAD proposed the forms. Each defect is in its lowest held charge, and a group such as OH is whole unless a note says otherwise. A layer's band edges are calculated apart, in the same functional on a k-mesh, and lined up by the potential at its inner atoms. They are the bulk material's, and lack a thin layer's confinement, though a monolayer's are those of the lone sheet. A crystal's have r²SCAN's shift from spin–orbit coupling, which nothing else has, and a glass's lie in the tails of its bands. Against 10 measured activation energies of H₂'s reaction with dangling bonds and of the H's loss, with zero-point terms, HSE06 was 0.35 eV off on average (16% of their size). That missed our marks, but beat predicting no change between like cases. The others' mean misses were: HISS 0.36 eV (17%), r²SCAN 0.39 eV (18%). At the Si and Ge of a channel, its barriers counted from H₂ in the gas were on average 0.33 eV too low (21%), and its energies to free an H atom 0.48 eV too high (18%). Some of the measured barriers count from H₂ dissolved in the oxide, which could move that first error by 0.1 eV (6%) either way. Those are all in Si, SiGe, SiC or SiO₂, and no other material's, passivant's or step's energy was checked. r²SCAN's anharmonic X–H stretches were on average 2.6% from 12 measured ones, some of them on free surfaces. That failed our check, as it did no better between like cases than predicting no change. Against 10 measured levels of dangling bonds at Si and SiC under SiO₂, HSE06 was 0.58 eV off on average (28% of the gap). That failed our check, as it did no better between like cases than predicting no change. On Si its +1/0 levels were on average 0.31 eV too low (28%), and its 0/−1 levels 0.13 eV too high (12%). On SiC those of a C adatom over a second-layer C, which may not be the measured centre, were 2.01 eV too high (62%). On the hollow site, which was tried afterwards, its +1/0 level was 0.43 eV too low (13%), and its 0/−1 level 0.92 eV too high (28%). Against 46 measured levels of main-group defects in bulk crystals, placed in the middle of such stacks' channels, HSE06 gave a value for 43, and was 0.13 eV off on average (7% of the gap). That missed our marks, but beat predicting no change between like cases. Against 24 measured levels of transition metals placed likewise, HSE06 was 0.18 eV off on average (13% of the gap). That passed our check. Against 9 measured levels in insulators, which are less surely assigned, HSE06 gave a value for 7, and was 0.54 eV off on average (8% of the insulator's calculated gap), mostly too low. That missed our marks, but beat predicting no change between like cases. Against 36 measured valence offsets at insulators, HSE06 was 0.73 eV off on average (36% of their size), mostly too low. That missed our marks, but beat predicting no change between like cases. HSE06's isotropic hyperfine couplings were a median of 22% from 9 measured ones. That missed our marks, but beat predicting no change between like cases."], "members": [{"member": "H", "note": "In HSE06 these two charges are never the lowest together. In HSE06's charge −1 the passivant has left the defect's own atoms, and bonds to C122. In HSE06's charge −2 the passivant has left the defect's own atoms, and bonds to C122. Bare: In charge −1 the atoms ended in different forms in HSE06 and r²SCAN, so part of their difference is one of structure. With the passivant: In HSE06's charge −1 and −2 a neighbouring Si has moved into the vacant site and left its own, which makes another defect. So a level between such a charge and another joins two different defects.", "HSE06": 0.65, "HISS": 1.01, "TASK": 0.26, "r²SCAN": 0.31}, {"member": "2 H", "note": "Bare: In charge −1 the atoms ended in different forms in HSE06 and r²SCAN, so part of their difference is one of structure. With the passivant: In charge −1 the atoms ended in different forms in HSE06 and r²SCAN, so part of their difference is one of structure.", "HSE06": 1.47, "HISS": 1.81, "TASK": 1.24, "r²SCAN": 1.05}, {"member": "3 H", "note": "In HSE06 these two charges are never the lowest together. Bare: In charge −1 the atoms ended in different forms in HSE06 and r²SCAN, so part of their difference is one of structure.", "HSE06": -0.89, "HISS": -0.78, "TASK": -1.44, "r²SCAN": -1.27}, {"member": "4 H", "note": "In HSE06 these two charges are never the lowest together. Bare: In charge −1 the atoms ended in different forms in HSE06 and r²SCAN, so part of their difference is one of structure.", "HSE06": 1.55, "HISS": 1.92, "TASK": 1.29, "r²SCAN": 1.06}], "agreement": {"margin": 0.05, "HISS against HSE06": {"on_each_member's_sign": {"agree": 4, "disagree": 0}, "on_each_pair's_order": {"agree": 6, "disagree": 0}, "mean_difference": 0.295, "mean_absolute_difference_as_percent_of_the_mean_size": 25.9, "mean_absolute_difference_in_changes_between_members_as_percent_of_their_mean_size": 9.8}, "TASK against HSE06": {"on_each_member's_sign": {"agree": 4, "disagree": 0}, "on_each_pair's_order": {"agree": 5, "disagree": 0, "too_close_to_tell": 1}, "mean_difference": -0.357, "mean_absolute_difference_as_percent_of_the_mean_size": 31.4, "mean_absolute_difference_in_changes_between_members_as_percent_of_their_mean_size": 13.4}, "r²SCAN against HSE06": {"on_each_member's_sign": {"agree": 4, "disagree": 0}, "on_each_pair's_order": {"agree": 5, "disagree": 0, "too_close_to_tell": 1}, "mean_difference": -0.407, "mean_absolute_difference_as_percent_of_the_mean_size": 35.7, "mean_absolute_difference_in_changes_between_members_as_percent_of_their_mean_size": 6.0}}}, {"quantity": "the level +1/0 with the passivant, in eV over the valence edge of 4H-SiC", "methods_and_checks": ["Plane-wave PAW DFT, with waves that fade out about a cutoff of 510 eV and end at 561, the one k-point (¼, ¼, ¼) and 0.01 eV of Gaussian smearing. The meta-GGA r²SCAN and the screened hybrid HSE06 each relaxed all the atoms, at a fixed lattice. The learned potential PET-MAD proposed the forms. Each defect is in its lowest held charge, and a group such as OH is whole unless a note says otherwise. A layer's band edges are calculated apart, in the same functional on a k-mesh, and lined up by the potential at its inner atoms. They are the bulk material's, and lack a thin layer's confinement, though a monolayer's are those of the lone sheet. A crystal's have r²SCAN's shift from spin–orbit coupling, which nothing else has, and a glass's lie in the tails of its bands. Against 10 measured activation energies of H₂'s reaction with dangling bonds and of the H's loss, with zero-point terms, HSE06 was 0.35 eV off on average (16% of their size). That missed our marks, but beat predicting no change between like cases. The others' mean misses were: HISS 0.36 eV (17%), r²SCAN 0.39 eV (18%). At the Si and Ge of a channel, its barriers counted from H₂ in the gas were on average 0.33 eV too low (21%), and its energies to free an H atom 0.48 eV too high (18%). Some of the measured barriers count from H₂ dissolved in the oxide, which could move that first error by 0.1 eV (6%) either way. Those are all in Si, SiGe, SiC or SiO₂, and no other material's, passivant's or step's energy was checked. r²SCAN's anharmonic X–H stretches were on average 2.6% from 12 measured ones, some of them on free surfaces. That failed our check, as it did no better between like cases than predicting no change. Against 10 measured levels of dangling bonds at Si and SiC under SiO₂, HSE06 was 0.58 eV off on average (28% of the gap). That failed our check, as it did no better between like cases than predicting no change. On Si its +1/0 levels were on average 0.31 eV too low (28%), and its 0/−1 levels 0.13 eV too high (12%). On SiC those of a C adatom over a second-layer C, which may not be the measured centre, were 2.01 eV too high (62%). On the hollow site, which was tried afterwards, its +1/0 level was 0.43 eV too low (13%), and its 0/−1 level 0.92 eV too high (28%). Against 46 measured levels of main-group defects in bulk crystals, placed in the middle of such stacks' channels, HSE06 gave a value for 43, and was 0.13 eV off on average (7% of the gap). That missed our marks, but beat predicting no change between like cases. Against 24 measured levels of transition metals placed likewise, HSE06 was 0.18 eV off on average (13% of the gap). That passed our check. Against 9 measured levels in insulators, which are less surely assigned, HSE06 gave a value for 7, and was 0.54 eV off on average (8% of the insulator's calculated gap), mostly too low. That missed our marks, but beat predicting no change between like cases. Against 36 measured valence offsets at insulators, HSE06 was 0.73 eV off on average (36% of their size), mostly too low. That missed our marks, but beat predicting no change between like cases. HSE06's isotropic hyperfine couplings were a median of 22% from 9 measured ones. That missed our marks, but beat predicting no change between like cases."], "members": [{"member": "H", "note": "In HSE06's charge −1 the passivant has left the defect's own atoms, and bonds to C122. In HSE06's charge −2 the passivant has left the defect's own atoms, and bonds to C122. Bare: In charge −1 the atoms ended in different forms in HSE06 and r²SCAN, so part of their difference is one of structure. With the passivant: In HSE06's charge −1 and −2 a neighbouring Si has moved into the vacant site and left its own, which makes another defect. So a level between such a charge and another joins two different defects.", "HSE06": 1.89, "HISS": 2.2, "TASK": 1.68, "r²SCAN": 1.5}, {"member": "2 H", "note": "Bare: In charge −1 the atoms ended in different forms in HSE06 and r²SCAN, so part of their difference is one of structure. With the passivant: In charge −1 the atoms ended in different forms in HSE06 and r²SCAN, so part of their difference is one of structure.", "HSE06": 1.58, "HISS": 1.91, "TASK": 1.33, "r²SCAN": 1.29}, {"member": "3 H", "note": "Bare: In charge −1 the atoms ended in different forms in HSE06 and r²SCAN, so part of their difference is one of structure.", "HSE06": 2.05, "HISS": 2.41, "TASK": 1.89, "r²SCAN": 1.65}, {"member": "4 H", "note": "In HSE06 these two charges are never the lowest together. Bare: In charge −1 the atoms ended in different forms in HSE06 and r²SCAN, so part of their difference is one of structure.", "HSE06": -0.2, "HISS": 0.03, "TASK": -0.74, "r²SCAN": -0.56}], "agreement": {"margin": 0.05, "HISS against HSE06": {"on_each_member's_sign": {"agree": 3, "disagree": 0, "too_close_to_tell": 1}, "on_each_pair's_order": {"agree": 6, "disagree": 0}, "mean_difference": 0.308, "mean_absolute_difference_as_percent_of_the_mean_size": 21.5, "mean_absolute_difference_in_changes_between_members_as_percent_of_their_mean_size": 5.8}, "TASK against HSE06": {"on_each_member's_sign": {"agree": 4, "disagree": 0}, "on_each_pair's_order": {"agree": 6, "disagree": 0}, "mean_difference": -0.29, "mean_absolute_difference_as_percent_of_the_mean_size": 20.3, "mean_absolute_difference_in_changes_between_members_as_percent_of_their_mean_size": 16.7}, "r²SCAN against HSE06": {"on_each_member's_sign": {"agree": 4, "disagree": 0}, "on_each_pair's_order": {"agree": 6, "disagree": 0}, "mean_difference": -0.36, "mean_absolute_difference_as_percent_of_the_mean_size": 25.2, "mean_absolute_difference_in_changes_between_members_as_percent_of_their_mean_size": 5.1}}}, {"quantity": "the level 0/−1 with the passivant, in eV over the valence edge of 4H-SiC", "methods_and_checks": ["Plane-wave PAW DFT, with waves that fade out about a cutoff of 510 eV and end at 561, the one k-point (¼, ¼, ¼) and 0.01 eV of Gaussian smearing. The meta-GGA r²SCAN and the screened hybrid HSE06 each relaxed all the atoms, at a fixed lattice. The learned potential PET-MAD proposed the forms. Each defect is in its lowest held charge, and a group such as OH is whole unless a note says otherwise. A layer's band edges are calculated apart, in the same functional on a k-mesh, and lined up by the potential at its inner atoms. They are the bulk material's, and lack a thin layer's confinement, though a monolayer's are those of the lone sheet. A crystal's have r²SCAN's shift from spin–orbit coupling, which nothing else has, and a glass's lie in the tails of its bands. Against 10 measured activation energies of H₂'s reaction with dangling bonds and of the H's loss, with zero-point terms, HSE06 was 0.35 eV off on average (16% of their size). That missed our marks, but beat predicting no change between like cases. The others' mean misses were: HISS 0.36 eV (17%), r²SCAN 0.39 eV (18%). At the Si and Ge of a channel, its barriers counted from H₂ in the gas were on average 0.33 eV too low (21%), and its energies to free an H atom 0.48 eV too high (18%). Some of the measured barriers count from H₂ dissolved in the oxide, which could move that first error by 0.1 eV (6%) either way. Those are all in Si, SiGe, SiC or SiO₂, and no other material's, passivant's or step's energy was checked. r²SCAN's anharmonic X–H stretches were on average 2.6% from 12 measured ones, some of them on free surfaces. That failed our check, as it did no better between like cases than predicting no change. Against 10 measured levels of dangling bonds at Si and SiC under SiO₂, HSE06 was 0.58 eV off on average (28% of the gap). That failed our check, as it did no better between like cases than predicting no change. On Si its +1/0 levels were on average 0.31 eV too low (28%), and its 0/−1 levels 0.13 eV too high (12%). On SiC those of a C adatom over a second-layer C, which may not be the measured centre, were 2.01 eV too high (62%). On the hollow site, which was tried afterwards, its +1/0 level was 0.43 eV too low (13%), and its 0/−1 level 0.92 eV too high (28%). Against 46 measured levels of main-group defects in bulk crystals, placed in the middle of such stacks' channels, HSE06 gave a value for 43, and was 0.13 eV off on average (7% of the gap). That missed our marks, but beat predicting no change between like cases. Against 24 measured levels of transition metals placed likewise, HSE06 was 0.18 eV off on average (13% of the gap). That passed our check. Against 9 measured levels in insulators, which are less surely assigned, HSE06 gave a value for 7, and was 0.54 eV off on average (8% of the insulator's calculated gap), mostly too low. That missed our marks, but beat predicting no change between like cases. Against 36 measured valence offsets at insulators, HSE06 was 0.73 eV off on average (36% of their size), mostly too low. That missed our marks, but beat predicting no change between like cases. HSE06's isotropic hyperfine couplings were a median of 22% from 9 measured ones. That missed our marks, but beat predicting no change between like cases."], "members": [{"member": "H", "note": "In HSE06's charge −1 the passivant has left the defect's own atoms, and bonds to C122. In HSE06's charge −2 the passivant has left the defect's own atoms, and bonds to C122. Bare: In charge −1 the atoms ended in different forms in HSE06 and r²SCAN, so part of their difference is one of structure. With the passivant: In HSE06's charge −1 and −2 a neighbouring Si has moved into the vacant site and left its own, which makes another defect. So a level between such a charge and another joins two different defects.", "HSE06": 2.38, "HISS": 2.73, "TASK": 2.11, "r²SCAN": 1.98}, {"member": "2 H", "note": "In HSE06 these two charges are never the lowest together. Bare: In charge −1 the atoms ended in different forms in HSE06 and r²SCAN, so part of their difference is one of structure. With the passivant: In charge −1 the atoms ended in different forms in HSE06 and r²SCAN, so part of their difference is one of structure.", "HSE06": 2.99, "HISS": 3.45, "TASK": 2.85, "r²SCAN": 2.52}, {"member": "3 H", "note": "Bare: In charge −1 the atoms ended in different forms in HSE06 and r²SCAN, so part of their difference is one of structure.", "HSE06": 2.54, "HISS": 3.03, "TASK": 2.28, "r²SCAN": 2.16}], "agreement": {"margin": 0.05, "HISS against HSE06": {"on_each_member's_sign": {"agree": 3, "disagree": 0}, "on_each_pair's_order": {"agree": 3, "disagree": 0}, "mean_difference": 0.433, "mean_absolute_difference_as_percent_of_the_mean_size": 16.4, "mean_absolute_difference_in_changes_between_members_as_percent_of_their_mean_size": 23.0}, "TASK against HSE06": {"on_each_member's_sign": {"agree": 3, "disagree": 0}, "on_each_pair's_order": {"agree": 3, "disagree": 0}, "mean_difference": -0.223, "mean_absolute_difference_as_percent_of_the_mean_size": 8.5, "mean_absolute_difference_in_changes_between_members_as_percent_of_their_mean_size": 21.3}, "r²SCAN against HSE06": {"on_each_member's_sign": {"agree": 3, "disagree": 0}, "on_each_pair's_order": {"agree": 3, "disagree": 0}, "mean_difference": -0.417, "mean_absolute_difference_as_percent_of_the_mean_size": 15.8, "mean_absolute_difference_in_changes_between_members_as_percent_of_their_mean_size": 14.8}}}, {"quantity": "the level −1/−2 with the passivant, in eV over the valence edge of 4H-SiC", "methods_and_checks": ["Plane-wave PAW DFT, with waves that fade out about a cutoff of 510 eV and end at 561, the one k-point (¼, ¼, ¼) and 0.01 eV of Gaussian smearing. The meta-GGA r²SCAN and the screened hybrid HSE06 each relaxed all the atoms, at a fixed lattice. The learned potential PET-MAD proposed the forms. Each defect is in its lowest held charge, and a group such as OH is whole unless a note says otherwise. A layer's band edges are calculated apart, in the same functional on a k-mesh, and lined up by the potential at its inner atoms. They are the bulk material's, and lack a thin layer's confinement, though a monolayer's are those of the lone sheet. A crystal's have r²SCAN's shift from spin–orbit coupling, which nothing else has, and a glass's lie in the tails of its bands. Against 10 measured activation energies of H₂'s reaction with dangling bonds and of the H's loss, with zero-point terms, HSE06 was 0.35 eV off on average (16% of their size). That missed our marks, but beat predicting no change between like cases. The others' mean misses were: HISS 0.36 eV (17%), r²SCAN 0.39 eV (18%). At the Si and Ge of a channel, its barriers counted from H₂ in the gas were on average 0.33 eV too low (21%), and its energies to free an H atom 0.48 eV too high (18%). Some of the measured barriers count from H₂ dissolved in the oxide, which could move that first error by 0.1 eV (6%) either way. Those are all in Si, SiGe, SiC or SiO₂, and no other material's, passivant's or step's energy was checked. r²SCAN's anharmonic X–H stretches were on average 2.6% from 12 measured ones, some of them on free surfaces. That failed our check, as it did no better between like cases than predicting no change. Against 10 measured levels of dangling bonds at Si and SiC under SiO₂, HSE06 was 0.58 eV off on average (28% of the gap). That failed our check, as it did no better between like cases than predicting no change. On Si its +1/0 levels were on average 0.31 eV too low (28%), and its 0/−1 levels 0.13 eV too high (12%). On SiC those of a C adatom over a second-layer C, which may not be the measured centre, were 2.01 eV too high (62%). On the hollow site, which was tried afterwards, its +1/0 level was 0.43 eV too low (13%), and its 0/−1 level 0.92 eV too high (28%). Against 46 measured levels of main-group defects in bulk crystals, placed in the middle of such stacks' channels, HSE06 gave a value for 43, and was 0.13 eV off on average (7% of the gap). That missed our marks, but beat predicting no change between like cases. Against 24 measured levels of transition metals placed likewise, HSE06 was 0.18 eV off on average (13% of the gap). That passed our check. Against 9 measured levels in insulators, which are less surely assigned, HSE06 gave a value for 7, and was 0.54 eV off on average (8% of the insulator's calculated gap), mostly too low. That missed our marks, but beat predicting no change between like cases. Against 36 measured valence offsets at insulators, HSE06 was 0.73 eV off on average (36% of their size), mostly too low. That missed our marks, but beat predicting no change between like cases. HSE06's isotropic hyperfine couplings were a median of 22% from 9 measured ones. That missed our marks, but beat predicting no change between like cases."], "members": [{"member": "H", "note": "In HSE06's charge −1 the passivant has left the defect's own atoms, and bonds to C122. In HSE06's charge −2 the passivant has left the defect's own atoms, and bonds to C122. Bare: In charge −1 the atoms ended in different forms in HSE06 and r²SCAN, so part of their difference is one of structure. With the passivant: In HSE06's charge −1 and −2 a neighbouring Si has moved into the vacant site and left its own, which makes another defect. So a level between such a charge and another joins two different defects.", "HSE06": 3.32, "HISS": 3.68, "TASK": 3.11, "r²SCAN": 2.82}, {"member": "2 H", "note": "In HSE06 these two charges are never the lowest together. Bare: In charge −1 the atoms ended in different forms in HSE06 and r²SCAN, so part of their difference is one of structure. With the passivant: In charge −1 the atoms ended in different forms in HSE06 and r²SCAN, so part of their difference is one of structure.", "HSE06": 2.94, "HISS": 3.44, "TASK": 2.61, "r²SCAN": 2.57}], "agreement": {"margin": 0.05, "HISS against HSE06": {"on_each_member's_sign": {"agree": 2, "disagree": 0}, "on_each_pair's_order": {"agree": 1, "disagree": 0}, "mean_difference": 0.43, "mean_absolute_difference_as_percent_of_the_mean_size": 13.7, "mean_absolute_difference_in_changes_between_members_as_percent_of_their_mean_size": 36.8}, "TASK against HSE06": {"on_each_member's_sign": {"agree": 2, "disagree": 0}, "on_each_pair's_order": {"agree": 1, "disagree": 0}, "mean_difference": -0.27, "mean_absolute_difference_as_percent_of_the_mean_size": 8.6, "mean_absolute_difference_in_changes_between_members_as_percent_of_their_mean_size": 31.6}, "r²SCAN against HSE06": {"on_each_member's_sign": {"agree": 2, "disagree": 0}, "on_each_pair's_order": {"agree": 1, "disagree": 0}, "mean_difference": -0.435, "mean_absolute_difference_as_percent_of_the_mean_size": 13.9, "mean_absolute_difference_in_changes_between_members_as_percent_of_their_mean_size": 34.2}}}]}